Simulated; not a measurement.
{"step": "CH3NH* → CH2NH* + H*", "face": "γ-TiAl(110)", "about": "Part of a network of reactions for the thermal atomic layer deposition of TiAl on itself. The slab was cut from the crystal at rev-vdW-DF2's lattice (a = 2.808, c = 4.064 Å), and is 8.4 Å thick, with its lowest 57% of atoms held and Al outermost. Its indices are those of the usual four-atom cell, whose a is √2 times that one. In rev-vdW-DF2 it had the lowest surface energy, by only 1 to 3%, of 8 endings of 5 low-index faces that aren't polar, each in its smallest cell, at chemical potentials midway between those of the film's equilibria with its two neighbouring solids. In rev-vdW-DF2's tests of this slab with Cl, CO and an adatom, a finer k-mesh than the energies' moved an energy of adsorption by up to 0.02 eV (1.3%), a wider cell (where the site was the same) by 0.02 eV (1.4%), and more held layers by 0.09 eV (6.0%), where the percentages are of those energies' mean size. The film is taken to be this form of the crystal, though it may grow in another, or be amorphous. The clean slab has no moment in rev-vdW-DF2, but r²SCAN+rVV10 has a magnetic state that is 5 meV an atom lower, which isn't used.", "method": "Plane-wave PAW DFT in our DFT code. rev-vdW-DF2 made the structures and vibrations, from starts that learned potentials proposed, and r²SCAN+rVV10, optB88-vdW and RPBE are single points on those structures. optB88-vdW is close kin to rev-vdW-DF2, so their agreement shows little, and RPBE has no dispersion, so it binds large fragments too weakly. A star marks what is adsorbed. Each fragment is alone in its cell on a clean face, where a film that grows is crowded and rough. Energies are electronic, with no zero-point energy unless they say so. The slab is Al48Ti36, with its lowest 48 atoms held, in a cell of 1.37 nm² by 25 Å, with a dipole correction. Its k-mesh is 2×2 shifted for structures and 3×3 for energies, which are extrapolated from a Gaussian smearing of 0.2 eV. Each energy had a search for lower electronic states. rev-vdW-DF2's also tested for a magnet, and the other methods have spin only where it found one. Wavenumbers are with the slab held still, so by the reduced mass the stretch of a bond to one of its atoms is too low, by up to about half where that atom is much the lighter. Reactants and products are each at their lowest found, and apart, from runs that aren't among those timed here. Atoms count as bonded within 1.22 times the sum of their covalent radii plus 0.1 Å, and hollows of different stacking aren't told apart.", "search": "The learned potential PET-MAD began 18 scans and 40 guesses with the bonds half made, and refined the lowest, which it also tried at 24 other places. Another learned potential climbed from 32 copies of the lowest tops. DFT tried 3 of the lowest paths, and a lower one may exist. Moves between sites and conformers are taken to be faster than the step. One calculator jumped between all these structures, which is the likely cause of any warning on its trajectory's energy.", "known_errors": ["Against 15 barriers of small molecules on Ru, Rh, Ir and NiAl, derived from measurements (three are those of functionals that match molecular beams, one of them RPBE), the mean absolute error was 0.41 eV (46% of the mean size) in rev-vdW-DF2, 0.50 (55%) in r²SCAN+rVV10, 0.35 (39%) in optB88-vdW and 0.16 (18%) in RPBE. On average rev-vdW-DF2 put the 7 from the gas 0.56 eV (77%) too low, the 5 splittings on the surface 0.29 eV (31%) too low and the 3 recombinations 0.28 eV (22%) too high. In rev-vdW-DF2, 29 differences between them of over 0.2 eV (0.87 on average) were 58% off, and 86% had the right sign. So rev-vdW-DF2 missed our pass mark (0.2 eV and 25%, with differences under 50% off and 85% right in sign). RPBE met it. Trends between faces are barely tested. No measured case had a halogen, a precursor or a large ligand, or was on Mo or a silicide.", "A random 162 steps were searched again on PET-MAD alone, about three times as hard and from another seed. In rev-vdW-DF2 its top was over 0.1 eV lower (about 14% of a typical barrier) in 24, and that much higher in 11. Only 10 of the lower ones were converged saddles that lead to the products, and those were at most 0.5 eV lower.", "As a test of the program alone, VASP made r²SCAN+rVV10 single points on the same structures for 1099 steps of smaller fragments without spin. Its barriers differed from our DFT code's by a mean 0.004 eV (0.6% of their mean size), and by at most 0.03."], "outcome": "The top is a saddle that was converged on DFT's forces, with a negative curvature along its mode. DFT relaxations from its two sides gave the structures before and after it. Those could stop at 0.05 eV/Å, so either may be a shelf and no true minimum.", "top_above_the_reactants_eV": {"rev-vdW-DF2": 1.4, "r²SCAN+rVV10": 1.52, "optB88-vdW": 1.48, "RPBE": 1.71, "range": "0.31 eV, 20% of their mean size (0.12 eV without RPBE)"}, "reaction_energy_eV": {"rev-vdW-DF2": 0.26, "r²SCAN+rVV10": 0.26, "optB88-vdW": 0.34, "RPBE": 0.72, "range": "0.46 eV, 116% of their mean size (0.08 eV without RPBE)", "signs": "agree"}, "rates": {"about": "By transition-state theory, at kT/h over the highest in free energy of the top and the two sides, with no tunnelling, diffusion or count of equivalent paths. Where two fragments meet, a constant is per site, and is to be multiplied by both coverages. The adsorbate's atoms vibrate harmonically on a rigid slab, with imaginary modes and those under 50 cm⁻¹ raised to that, which understates the entropy of what is loosely bound.", "°C": [200, 300, 400], "forward": {"rev-vdW-DF2_zero_point_change_to_the_top_eV": -0.2, "rev-vdW-DF2_prefactor_over_the_top_at_300_°C_per_s": "2.7e+12", "log10_rate_constant_per_s": {"rev-vdW-DF2": [-0.4, 1.9, 3.5], "r²SCAN+rVV10": [-1.7, 0.8, 2.6], "optB88-vdW": [-1.3, 1.1, 2.9], "RPBE": [-3.8, -0.9, 1.1], "range": [3.4, 2.8, 2.4], "range_without_RPBE": [1.3, 1.1, 0.9]}}, "backward": {"rev-vdW-DF2_zero_point_change_to_the_top_eV": -0.02, "rev-vdW-DF2_prefactor_over_the_top_at_300_°C_per_s": "2.6e+13", "log10_rate_constant_per_s": {"rev-vdW-DF2": [1.5, 3.7, 5.2], "r²SCAN+rVV10": [0.1, 2.5, 4.2], "optB88-vdW": [1.4, 3.6, 5.1], "RPBE": [3.0, 4.9, 6.2], "range": [2.9, 2.4, 2.0], "range_without_RPBE": [1.4, 1.2, 1.0]}}}, "in_rev-vdW-DF2": {"apart": {"CH3NH*": "N to 2 Al", "CH2NH*": "C to 1 Al and 2 Ti; H to 1 Ti; N to 1 Al and 1 Ti", "H*": "H to 1 Al and 2 Ti"}, "along_the_path": {"before": {"eV_against_the_top_on_the_structures_mesh": -0.83, "parting_C1–H4_Å": 1.1, "bonded": "N to 1 Al and 2 Ti"}, "top": {"eV_against_the_top_on_the_structures_mesh": 0.0, "parting_C1–H4_Å": 1.6, "bonded": "C to 1 Ti; H to 1 Ti; N to 1 Al and 1 Ti"}, "after": {"eV_against_the_top_on_the_structures_mesh": -0.82, "parting_C1–H4_Å": 2.58, "bonded": "C to 1 Al and 1 Ti; H to 1 Al and 2 Ti; N to 1 Al and 1 Ti"}}, "at_the_top": {"bonds_to_the_slab_Å": {"C1–Ti(s)": [2.37], "H4–Ti(s)": [1.83], "N5–Al(s)": [1.9], "N5–Ti(s)": [2.28]}, "own_bonds_Å": {"C1–H2": 1.1, "C1–H3": 1.1, "C1–N5": 1.41, "N5–H6": 1.03}, "bader_charge_e": -1.32, "bader_charges_e": {"C1": 0.2, "H2": 0.02, "H3": 0.0, "H4": -0.4, "N5": -1.49, "H6": 0.35}, "work_function_eV": {"clean": 4.29, "with_it": 3.96}, "d_band_centre_of_the_bonded_atoms_when_clean_eV": 1.13, "largest_move_of_a_slab_atom_Å": 0.53, "wavenumbers_cm-1": "1057i 122 236 276 388 428 471 702 752 1023 1061 1142 1276 1411 1536 2918 3016 3217", "structure_Å": "C1 0.00 0.00 1.50; H2 0.91 -0.08 2.10; H3 -0.77 0.59 2.01; H4 0.48 1.16 0.51; N5 -0.47 -1.22 0.96; H6 0.09 -2.03 1.23; Ti(s) 0.17 0.00 -0.87; Al(s) -2.20 -1.42 0.21"}}, "run_times": ["a search for a fragment's poses with the learned potential PET-MAD (90 atoms): 152 s on 16 vCPUs (AMD EPYC).", "a search for a step's saddles with the learned potential PET-MAD (90 atoms): 1,394 s on 16 vCPUs (AMD EPYC).", "rev-vdW-DF2 search for a saddle and its ends in our DFT code, with the learned potential PET-MAD choosing the steps, 2 runs (90 atoms): 406 to 842 s each on 16 vCPUs (AMD EPYC).", "rev-vdW-DF2 relaxation of a slab in our DFT code (84 atoms): 24 s on 16 vCPUs (AMD EPYC).", "rev-vdW-DF2 single point on a slab in our DFT code, with a search for lower electronic states, 3 runs (84 to 90 atoms): 22 to 264 s each on 16 vCPUs (AMD EPYC).", "r²SCAN+rVV10 single point on a slab in our DFT code, with a search for lower electronic states, 2 runs (84 to 90 atoms): 85 to 259 s each on 16 vCPUs (AMD EPYC).", "optB88-vdW single point on a slab in our DFT code, with a search for lower electronic states, 2 runs (84 to 90 atoms): 35 to 47 s each on 16 vCPUs (AMD EPYC).", "RPBE single point on a slab in our DFT code, with a search for lower electronic states, 2 runs (84 to 90 atoms): 26 to 40 s each on 16 vCPUs (AMD EPYC).", "searches for saddles and their ends with a learned potential, and not DFT (90 atoms): 27 s on one shared H100.", "rev-vdW-DF2 force constants of an adsorbate by finite differences in our DFT code (90 atoms): 1,127 s on 16 vCPUs (Intel Xeon)."]}